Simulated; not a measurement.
{"material": "amorphous Nd₀.₆Sc₀.₄O₁.₂₉N₀.₁₄ on monolayer WSe₂", "family": "amorphous insulators on monolayer channels", "design": {"channel": "WSe2", "host": "Nd", "guest": "Sc", "share": 0.4, "nitrogen": 0.1}, "what": "one periodic stack of amorphous Nd₀.₆Sc₀.₄O₁.₂₉N₀.₁₄ and monolayer WSe₂, with two interfaces", "formula": "Nd30Sc20W12H8N8O67Se24", "method": "A stack is periodic, with one perfect trigonal prismatic sheet of 12 formula units between the two faces of a film of the insulator. The film was melted and quenched alone by the learned potential PET-MAD, with every mass set to 25 u, and four hydrogens on each face, which extra anions balance (two H₂O in an oxide). Restraints kept it within 21 Å, the anions apart, and each hydrogen on an anion near its face. That potential, with D3's dispersion, laid the sheet on the film and set the stack's height. Then r²SCAN+rVV10 relaxed its atoms for up to about eight steps at Γ, and r²SCAN at one other k-point lined up the sheet and the film's middle by the potentials at their atoms. The insulator's edges are medians over 6 cells of the glass alone, which PET-MAD quenched and r²SCAN relaxed. They are from PBE0 with 1/ε∞ of exact exchange, in one snapshot of PET-MAD's zero-point and 300 K vibrations. The sheet is cut from the 2H crystal, as r²SCAN+rVV10 relaxes that. Its edges are the free sheet's in HSE06, each moved as spin–orbit coupling moves r²SCAN's. The code is our DFT code, but for the crystal, the spin–orbit shifts and the glass's ε∞, which are VASP's.", "check_against_measurements": {"summary": "This method failed its check, against 20 barriers for holes by photoemission on MoS₂ and WS₂ of one or more layers. A change of insulator was 1.31 eV off (root mean square), where 0.5 was allowed and predicting no change gives 1.28. The values were 1.0 eV off, and the worst, one each of TiO₂ and ZnO, 2.5 eV. Three changes of channel on silica were 0.95 eV off, against 0.57. Six conduction edges by internal photoemission were from 0.4 eV too low to 1.4 eV too high. These figures are from before hydrogen was tethered to the anions in the melt. The channel's gap, which the barrier for electrons subtracts, is unchecked, as are the density, the permittivity and the bonds.", "properties": {}}, "known_limit": "Where our DFT code holds a lanthanide's 4f shell in the core, it uses pslibrary's PAW files with an added f projector. That projector was set by agreement with VASP, so a repeat in VASP isn't wholly independent.", "caveats": ["The barriers rest on the dipoles of the film's faces, which the potential and the assumed amount of hydrogen set, and the standard errors leave that out. The potential feels no long-range field, and nothing keeps a film unpolarised. So a stack's barriers are for the film's middle, between faces whose own can differ by 2 eV. An insulator that is grown on a sheet may meet it quite differently, and its screening of the sheet's gap isn't included.", "A stack has a gap if r²SCAN gives it over 0.3 eV at its one k-point. The others are averaged in, and the mean is unsound if they are the majority.", "The learned potential treated Nd as La. DFT has Nd with its 4f shell in the core, so the edges leave out any 4f levels.", "By our own rule, a cell is partly crystallised if its cations' strongest Bragg peak is over half a perfect crystal's. Glassy ones have 0.15 to 0.4 of it, and some lie between.", "The hybrid's gaps of these glasses can miss those of real films by about 2 eV either way. Silica's is 9.9 eV against a measured 8.9 (Afanas'ev and Stesmans, 2000).", "The quick quench leaves defects in some films, such as molecules of water, or silicon with under four anions."], "this_stack": {"electron_barrier_ev": 2.593, "hole_barrier_ev": -0.164, "r2scan_gap_at_one_k_point_ev": 0.694}, "mean_of_all_stacks": {"electron_barrier_ev": 2.595, "hole_barrier_ev": -0.166, "percent_with_a_gap": 86.667}, "partly_crystallised": false, "strongest_bragg_peak_of_the_cations": 0.336, "closest_pair_across_without_hydrogen": {"atoms": "Se–N", "angstrom": 3.03}, "hydrogens_on_no_anion": 0, "oxygens_with_two_or_more_hydrogens": 0, "quench_ps": 15.0, "structure_from_learned_potential": {"lattice_angstrom": [[11.424, 0.0, 0.0], [-5.712, 9.894, 0.0], [0.0, 0.0, 26.095]], "sites_fractional": [["W", 0.1515, 0.6839, 0.0593], ["Se", 0.8193, 0.3509, 0.9941], ["Se", 0.815, 0.3477, 0.1225], ["W", 0.3152, 0.014, 0.0564], ["Se", 0.9846, 0.681, 0.9954], ["Se", 0.9829, 0.6827, 0.1226], ["W", 0.1496, 0.1821, 0.0568], ["Se", 0.8178, 0.8488, 0.994], ["Se", 0.8169, 0.85, 0.1198], ["W", 0.3167, 0.5167, 0.0577], ["Se", 0.9843, 0.1859, 0.9945], ["Se", 0.9847, 0.1819, 0.1218], ["W", 0.4836, 0.8498, 0.0575], ["Se", 0.1492, 0.5173, 0.9959], ["Se", 0.1516, 0.5165, 0.1228], ["W", 0.4851, 0.3522, 0.0555], ["Se", 0.1491, 0.0151, 0.9928], ["Se", 0.1509, 0.0165, 0.1209], ["W", 0.6509, 0.6807, 0.0573], ["Se", 0.3157, 0.35, 0.9925], ["Se", 0.317, 0.3494, 0.1188], ["W", 0.8184, 0.0179, 0.0572], ["Se", 0.4845, 0.6828, 0.9947], ["Se", 0.4847, 0.6826, 0.1211], ["W", 0.6519, 0.1836, 0.0567], ["Se", 0.3161, 0.8468, 0.9937], ["Se", 0.3192, 0.8524, 0.122], ["W", 0.8164, 0.5153, 0.0585], ["Se", 0.4836, 0.1818, 0.9927], ["Se", 0.482, 0.184, 0.1174], ["W", 0.9848, 0.8491, 0.0576], ["Se", 0.6536, 0.5171, 0.9925], ["Se", 0.6488, 0.5147, 0.1216], ["W", 0.9837, 0.3498, 0.0591], ["Se", 0.6509, 0.0157, 0.9933], ["Se", 0.6515, 0.017, 0.1205], ["O", 0.1783, 0.5832, 0.5314], ["O", 0.4299, 0.0079, 0.604], ["O", 0.5873, 0.128, 0.7214], ["Nd", 0.8608, 0.7125, 0.6127], ["O", 0.8385, 0.9995, 0.4897], ["Nd", 0.1532, 0.8683, 0.7996], ["O", 0.0164, 0.7686, 0.8742], ["O", 0.0683, 0.94, 0.3941], ["O", 0.5078, 0.8365, 0.2385], ["Nd", 0.2544, 0.2895, 0.6494], ["O", 0.5482, 0.4266, 0.2709], ["O", 0.0891, 0.3329, 0.7772], ["N", 0.9623, 0.2599, 0.5607], ["O", 0.1254, 0.0239, 0.6343], ["O", 0.464, 0.2545, 0.6716], ["O", 0.4991, 0.7186, 0.5518], ["Nd", 0.7441, 0.9472, 0.2793], ["O", 0.2295, 0.5259, 0.4323], ["Nd", 0.5646, 0.0208, 0.4272], ["Nd", 0.4452, 0.6677, 0.8682], ["Nd", 0.3712, 0.2504, 0.2275], ["Nd", 0.2001, 0.5485, 0.7389], ["Nd", 0.0268, 0.3792, 0.4815], ["O", 0.1185, 0.4973, 0.2723], ["Nd", 0.025, 0.4586, 0.6126], ["N", 0.1748, 0.5044, 0.8736], ["O", 0.9424, 0.8042, 0.5277], ["Sc", 0.433, 0.1581, 0.7451], ["O", 0.389, 0.2856, 0.5649], ["Sc", 0.2529, 0.0117, 0.4357], ["Sc", 0.3583, 0.6226, 0.4962], ["Nd", 0.7021, 0.7549, 0.5123], ["N", 0.0375, 0.2747, 0.3738], ["N", 0.0469, 0.6824, 0.6019], ["O", 0.6146, 0.8184, 0.6962], ["Nd", 0.6886, 0.3756, 0.4863], ["N", 0.4874, 0.1477, 0.4745], ["O", 0.761, 0.7591, 0.4265], ["Sc", 0.6203, 0.5128, 0.8222], ["O", 0.9264, 0.5353, 0.4858], ["N", 0.8466, 0.2053, 0.2759], ["Sc", 0.7438, 0.8022, 0.7567], ["Sc", 0.5823, 0.1532, 0.6454], ["O", 0.9653, 0.0477, 0.3072], ["Nd", 0.8826, 0.5843, 0.7353], ["O", 0.389, 0.6736, 0.7877], ["N", 0.9085, 0.0179, 0.88], ["O", 0.8002, 0.9099, 0.5888], ["O", 0.621, 0.2021, 0.3279], ["Sc", 0.0435, 0.2541, 0.2941], ["Sc", 0.0693, 0.6977, 0.5218], ["Nd", 0.8794, 0.2225, 0.7409], ["O", 0.7904, 0.4987, 0.8214], ["Nd", 0.5535, 0.6905, 0.386], ["O", 0.1584, 0.8025, 0.456], ["O", 0.6268, 0.2649, 0.5766], ["O", 0.8501, 0.8329, 0.6886], ["Sc", 0.2335, 0.364, 0.4016], ["Nd", 0.2403, 0.7115, 0.39], ["O", 0.3761, 0.9923, 0.7881], ["O", 0.3683, 0.9631, 0.3847], ["O", 0.6898, 0.552, 0.5509], ["O", 0.3897, 0.4655, 0.3526], ["O", 0.1775, 0.7853, 0.2984], ["O", 0.4345, 0.4976, 0.4729], ["O", 0.3113, 0.2245, 0.4143], ["Nd", 0.8422, 0.3173, 0.3681], ["O", 0.7028, 0.9591, 0.3668], ["Sc", 0.0103, 0.6013, 0.2952], ["Sc", 0.8837, 0.8352, 0.8612], ["O", 0.2297, 0.3284, 0.2549], ["O", 0.4399, 0.4631, 0.8536], ["Nd", 0.9133, 0.6854, 0.4133], ["O", 0.6319, 0.6969, 0.3016], ["Nd", 0.4417, 0.679, 0.636], ["Nd", 0.5051, 0.8993, 0.7595], ["Sc", 0.412, 0.1199, 0.5465], ["Nd", 0.0824, 0.9323, 0.3024], ["O", 0.6888, 0.7184, 0.8404], ["Nd", 0.974, 0.5496, 0.8701], ["Sc", 0.7382, 0.6087, 0.2764], ["O", 0.6707, 0.5995, 0.7517], ["O", 0.8246, 0.4772, 0.2641], ["Sc", 0.3352, 0.2951, 0.4897], ["Sc", 0.7217, 0.2714, 0.2583], ["O", 0.5585, 0.8999, 0.8541], ["Nd", 0.031, 0.0441, 0.5441], ["O", 0.2211, 0.1023, 0.7504], ["Sc", 0.5355, 0.4489, 0.7082], ["O", 0.9577, 0.4398, 0.7024], ["Sc", 0.7853, 0.9631, 0.6592], ["O", 0.0737, 0.6309, 0.7923], ["O", 0.15, 0.26, 0.4803], ["O", 0.0059, 0.5497, 0.3674], ["O", 0.859, 0.7969, 0.2378], ["Nd", 0.4899, 0.3061, 0.3543], ["Nd", 0.4102, 0.9606, 0.2933], ["O", 0.7197, 0.5022, 0.6615], ["O", 0.4011, 0.7273, 0.3338], ["Nd", 0.2641, 0.3005, 0.8024], ["Sc", 0.7503, 0.034, 0.8504], ["Nd", 0.7518, 0.101, 0.5487], ["Sc", 0.577, 0.4105, 0.6017], ["O", 0.4605, 0.7856, 0.4483], ["O", 0.8036, 0.235, 0.8333], ["N", 0.3158, 0.1024, 0.2902], ["O", 0.4774, 0.4937, 0.6391], ["O", 0.8999, 0.6965, 0.3238], ["O", 0.9357, 0.8694, 0.7864], ["O", 0.9675, 0.1106, 0.6916], ["O", 0.7827, 0.2336, 0.4549], ["Sc", 0.0414, 0.982, 0.7079], ["Nd", 0.922, 0.033, 0.4042], ["O", 0.0738, 0.8108, 0.714], ["Nd", 0.3827, 0.5661, 0.2746], ["O", 0.3273, 0.7613, 0.6902], ["O", 0.5415, 0.129, 0.2237], ["O", 0.2277, 0.0616, 0.5093], ["O", 0.7258, 0.0995, 0.6387], ["O", 0.5038, 0.3355, 0.7777], ["O", 0.2163, 0.4773, 0.6473], ["O", 0.7529, 0.9893, 0.776], ["O", 0.7032, 0.4395, 0.4014], ["Nd", 0.2211, 0.8614, 0.6462], ["O", 0.3386, 0.4075, 0.7263], ["H", 0.5526, 0.0912, 0.1922], ["H", 0.5096, 0.8484, 0.2019], ["H", 0.8646, 0.806, 0.201], ["H", 0.1007, 0.4736, 0.2365], ["H", 0.1375, 0.4433, 0.8418], ["H", 0.7359, 0.2614, 0.8302], ["H", 0.1581, 0.4375, 0.9025], ["H", 0.9641, 0.0745, 0.9102]]}, "structure_after_r2scan": {"lattice_angstrom": [[11.424, 0.0, 0.0], [-5.712, 9.894, 0.0], [0.0, 0.0, 26.095]], "sites_fractional": [["W", 0.0915, 0.6798, 0.0554], ["Se", 0.7587, 0.3462, 0.9908], ["Se", 0.7567, 0.3444, 0.1196], ["W", 0.2562, 0.0107, 0.054], ["Se", 0.9231, 0.6772, 0.9912], ["Se", 0.9242, 0.6784, 0.119], ["W", 0.0902, 0.1779, 0.0543], ["Se", 0.7573, 0.845, 0.9899], ["Se", 0.7579, 0.846, 0.1193], ["W", 0.256, 0.5105, 0.055], ["Se", 0.9238, 0.1787, 0.9903], ["Se", 0.9244, 0.1772, 0.1193], ["W", 0.4236, 0.8453, 0.0545], ["Se", 0.0882, 0.5117, 0.9921], ["Se", 0.0905, 0.5118, 0.1196], ["W", 0.4238, 0.3461, 0.0541], ["Se", 0.089, 0.0106, 0.9899], ["Se", 0.0907, 0.0116, 0.1186], ["W", 0.5918, 0.6789, 0.0556], ["Se", 0.2569, 0.3449, 0.9903], ["Se", 0.257, 0.3443, 0.1187], ["W", 0.759, 0.0114, 0.0542], ["Se", 0.4242, 0.678, 0.9915], ["Se", 0.4231, 0.678, 0.119], ["W", 0.5916, 0.1797, 0.0543], ["Se", 0.2571, 0.8444, 0.9901], ["Se", 0.2585, 0.8468, 0.1191], ["W", 0.7569, 0.5112, 0.0555], ["Se", 0.424, 0.1789, 0.9901], ["Se", 0.4222, 0.1784, 0.1172], ["W", 0.9228, 0.8449, 0.0546], ["Se", 0.5922, 0.5132, 0.9908], ["Se", 0.5899, 0.511, 0.1195], ["W", 0.9233, 0.3441, 0.0558], ["Se", 0.5916, 0.0123, 0.9903], ["Se", 0.5919, 0.0123, 0.1174], ["O", 0.1915, 0.5827, 0.5318], ["O", 0.4266, 0.0045, 0.6018], ["O", 0.602, 0.1129, 0.7166], ["Nd", 0.8801, 0.7085, 0.6132], ["O", 0.8599, 0.9964, 0.4934], ["Nd", 0.1704, 0.8707, 0.794], ["O", 0.0442, 0.7744, 0.8715], ["O", 0.0709, 0.9424, 0.3954], ["O", 0.5236, 0.8799, 0.2409], ["Nd", 0.2919, 0.2911, 0.6461], ["O", 0.5548, 0.4244, 0.2775], ["O", 0.1169, 0.3309, 0.7812], ["N", 0.9763, 0.2719, 0.56], ["O", 0.1436, 0.0308, 0.6327], ["O", 0.4865, 0.2566, 0.6701], ["O", 0.5164, 0.7221, 0.5529], ["Nd", 0.7254, 0.9458, 0.2916], ["O", 0.248, 0.5336, 0.4315], ["Nd", 0.5672, 0.0268, 0.4262], ["Nd", 0.4733, 0.6583, 0.8632], ["Nd", 0.372, 0.2605, 0.2354], ["Nd", 0.2264, 0.5379, 0.7355], ["Nd", 0.0454, 0.3875, 0.4816], ["O", 0.1648, 0.5539, 0.265], ["Nd", 0.0574, 0.4621, 0.6125], ["N", 0.2119, 0.5195, 0.879], ["O", 0.9609, 0.7974, 0.5271], ["Sc", 0.4578, 0.1528, 0.7419], ["O", 0.4082, 0.2921, 0.5658], ["Sc", 0.2568, 0.0151, 0.4341], ["Sc", 0.3736, 0.6309, 0.4971], ["Nd", 0.7148, 0.7447, 0.5146], ["N", 0.0404, 0.2668, 0.3773], ["N", 0.0662, 0.6801, 0.6032], ["O", 0.6325, 0.81, 0.6963], ["Nd", 0.7113, 0.3749, 0.4883], ["N", 0.5007, 0.1645, 0.4724], ["O", 0.7689, 0.76, 0.4281], ["Sc", 0.6499, 0.5037, 0.8212], ["O", 0.9446, 0.5369, 0.483], ["N", 0.8535, 0.2161, 0.2829], ["Sc", 0.766, 0.8001, 0.7542], ["Sc", 0.5927, 0.1357, 0.6403], ["O", 0.9502, 0.0305, 0.3081], ["Nd", 0.9099, 0.5763, 0.7323], ["O", 0.4148, 0.6621, 0.785], ["N", 0.8992, 0.9967, 0.8931], ["O", 0.8223, 0.8866, 0.5897], ["O", 0.6206, 0.1955, 0.3352], ["Sc", 0.0402, 0.2322, 0.2986], ["Sc", 0.0827, 0.698, 0.5214], ["Nd", 0.9086, 0.2199, 0.7453], ["O", 0.8206, 0.4865, 0.8194], ["Nd", 0.5574, 0.6924, 0.3922], ["O", 0.1653, 0.8032, 0.4543], ["O", 0.6406, 0.2571, 0.5745], ["O", 0.8707, 0.8302, 0.6884], ["Sc", 0.2407, 0.363, 0.4025], ["Nd", 0.2505, 0.7163, 0.3909], ["O", 0.3922, 0.983, 0.7836], ["O", 0.3723, 0.9663, 0.3852], ["O", 0.7138, 0.5493, 0.5504], ["O", 0.4064, 0.4758, 0.3564], ["O", 0.1842, 0.7917, 0.3067], ["O", 0.4698, 0.5222, 0.473], ["O", 0.324, 0.2329, 0.4146], ["Nd", 0.8574, 0.3198, 0.371], ["O", 0.7046, 0.9606, 0.3756], ["Sc", 0.0228, 0.6049, 0.297], ["Sc", 0.905, 0.8342, 0.8602], ["O", 0.2276, 0.339, 0.2598], ["O", 0.4672, 0.4518, 0.8523], ["Nd", 0.9233, 0.6857, 0.4162], ["O", 0.6422, 0.706, 0.3021], ["Nd", 0.4644, 0.6742, 0.6359], ["Nd", 0.5206, 0.889, 0.7575], ["Sc", 0.4211, 0.1219, 0.5445], ["Nd", 0.0742, 0.923, 0.3056], ["O", 0.7121, 0.7077, 0.8431], ["Nd", 0.0168, 0.5642, 0.863], ["Sc", 0.7486, 0.6107, 0.2811], ["O", 0.7051, 0.5979, 0.7526], ["O", 0.8303, 0.4766, 0.2697], ["Sc", 0.3628, 0.3125, 0.4894], ["Sc", 0.7196, 0.2755, 0.266], ["O", 0.5684, 0.8898, 0.8546], ["Nd", 0.0435, 0.0298, 0.5464], ["O", 0.2436, 0.1017, 0.7478], ["Sc", 0.5661, 0.4515, 0.7074], ["O", 0.9828, 0.43, 0.7033], ["Sc", 0.7971, 0.9544, 0.6559], ["O", 0.1086, 0.6379, 0.7876], ["O", 0.1846, 0.2899, 0.4816], ["O", 0.0193, 0.5483, 0.3685], ["O", 0.8885, 0.7749, 0.2363], ["Nd", 0.511, 0.3205, 0.3624], ["Nd", 0.4062, 0.9723, 0.2969], ["O", 0.7473, 0.5008, 0.6613], ["O", 0.4214, 0.7437, 0.3358], ["Nd", 0.2994, 0.3008, 0.7969], ["Sc", 0.7558, 0.0236, 0.8506], ["Nd", 0.7745, 0.1084, 0.5427], ["Sc", 0.6036, 0.4086, 0.6018], ["O", 0.4668, 0.7951, 0.4493], ["O", 0.8211, 0.224, 0.8338], ["N", 0.3, 0.0994, 0.291], ["O", 0.511, 0.4997, 0.6388], ["O", 0.9062, 0.6948, 0.3284], ["O", 0.9616, 0.8861, 0.7879], ["O", 0.9722, 0.1034, 0.6921], ["O", 0.7971, 0.2322, 0.4569], ["Sc", 0.0599, 0.9862, 0.705], ["Nd", 0.9198, 0.0229, 0.4082], ["O", 0.0852, 0.8076, 0.7131], ["Nd", 0.3933, 0.5743, 0.2822], ["O", 0.3454, 0.7538, 0.689], ["O", 0.5406, 0.1563, 0.2249], ["O", 0.2393, 0.0658, 0.5081], ["O", 0.716, 0.0636, 0.6281], ["O", 0.5322, 0.3318, 0.7751], ["O", 0.2452, 0.4736, 0.6465], ["O", 0.7638, 0.9812, 0.777], ["O", 0.7163, 0.4489, 0.4051], ["Nd", 0.2366, 0.8514, 0.6474], ["O", 0.3683, 0.4127, 0.7244], ["H", 0.5458, 0.1082, 0.1955], ["H", 0.5315, 0.9012, 0.2049], ["H", 0.8785, 0.8027, 0.2024], ["H", 0.1257, 0.4699, 0.2463], ["H", 0.1837, 0.4544, 0.8482], ["H", 0.7778, 0.2783, 0.8313], ["H", 0.1952, 0.4567, 0.9094], ["H", 0.9842, 0.0889, 0.8982]]}, "definitions": "The barrier for holes is the channel's valence edge less the insulator's, and that for electrons is the insulator's conduction edge less the channel's. By our own rule, the glass's valence edge passes over one filled level for every 20 anions, which in oxides usually puts it 0.2 to 0.7 eV under the highest, and with nitrogen can put it further. Its conduction edge passes over up to as many empty levels that are spread over fewer than ten atoms.", "run_times": ["r²SCAN and HSE06 on the channel in our DFT code, 2 runs (3 to 12 atoms): 24 to 45 s each on 16 vCPUs (AMD EPYC, Intel Xeon).", "melt, quench and vibrations of the glass with PET-MAD, 6 runs (97 atoms): 1,267 to 1,972 s each on 4 vCPUs (AMD EPYC, Intel Xeon).", "r²SCAN relaxation of the glass in our DFT code, 6 runs (97 atoms): 132 to 431 s each on 16 vCPUs (AMD EPYC, Intel Xeon).", "levels of the glass in our DFT code, once with HSE06 and twice with dielectric-dependent PBE0, 6 runs (97 atoms): 214 to 606 s each on 16 vCPUs (AMD EPYC, Intel Xeon).", "melt and quench of the film with PET-MAD, 16 runs (133 atoms): 885 to 2,456 s each on 4 vCPUs (AMD EPYC, Intel Xeon).", "relaxation of the sheet on the film with PET-MAD and D3, 16 runs (169 atoms): 259 to 741 s each on 4 vCPUs (AMD EPYC, Intel Xeon).", "r²SCAN+rVV10 relaxation of the stack in our DFT code, 15 runs (169 atoms): 97 to 375 s each on 16 vCPUs (AMD EPYC, Intel Xeon).", "r²SCAN+rVV10 relaxation of the stack in our DFT code, with no result as it stopped with an error, 2 runs: 35 to 36 s each on 16 vCPUs (AMD EPYC)."]}